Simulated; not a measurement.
{"material": "amorphous SiO₂/largely crystalline HfO₂ with an oxide layer of 50% P and 50% Tc", "family": "dipole layers between amorphous silica and largely crystalline hafnia", "design": {"dopant": "P", "codopant": "Tc", "share": 50}, "added_cations_1e14_per_cm2": {"P": 3.63, "Tc": 3.63}, "method": "Learned potentials made this structure. NEP89 quenched the two films, and PET-MAD relaxed them, and then, with every mass set to 25 u, melted the middle of the stack at 5000 K, held it at 3200 K for 4.5 ps, cooled it to 1400 K in 9 ps and then to 100 K, and relaxed it. r²SCAN at 500 eV (PAW, Γ point, dipole correction) then relaxed it for up to 12 steps, towards 0.12 eV/Å. Atoms tagged 0 stayed where the potentials put them, and those tagged 2 moved as one body. The undoped stacks' and crystalline oxides' values were calculated beforehand in the DFT code, with the same PAW files. A threshold shift is the vacuum step of a blank, which is the same stack with a layer of HfO₂, less this stack's. In trials with P alone, no chain of bonds joined the silica to the hafnia in 3 of 16 cells. The shift of such a cell is that of two separate faces with the oxide between them, and not of a bonded gate stack. In trials with Tc alone, no chain of bonds joined the silica to the hafnia in 8 of 11 cells. The shift of such a cell is that of two separate faces with the oxide between them, and not of a bonded gate stack.", "check_against_measurements": "This method missed its check: for six elements, differences between mean shifts were 0.32 V off, where 0.25 was allowed and predicting no change gives 0.44. That supports a large change's direction, and not its size. The other quantities are unchecked. No measured shift was compared for P. No measured shift was compared for Tc.", "limits": "There is no silicon channel, gate metal or fixed charge, and the layer was put at the interface by hand. The potentials have no explicit long-range electrostatics. PET-MAD's energies favour large dipoles more than r²SCAN's do, so it probably exaggerates differences between layers. The slab's free faces can set its gap. The melt's height is fixed by an assumed volume for each oxide, which the added thickness mostly repeats.", "note": "This is one small glass. Its step scatters from glass to glass by 0.6 to 1.2 V, depending on the layer, so only the mean of many is a prediction. A state's shares are as the DFT code divides it among the atoms, and another division would give other shares.", "zero_of_the_shifts": "The blank only adds HfO₂ to HfO₂, which should shift nothing, yet its vacuum step lies 0.26 ± 0.05 V from that of the stack with no layer, for an unknown cause. So the zero of these shifts is unsure by about that much, and those from the blank were mostly more negative than the measured ones.", "r2SCAN": {"vacuum_step_hafnia_less_silica_eV": -2.271, "slab_gap_eV": 0.493, "highest_filled_state_shares": {"O": 0.96, "Si": 0.04, "Hf": 0.0, "Tc": 0.0, "P": 0.0}, "lowest_empty_state_shares": {"O": 0.45, "Si": 0.0, "Hf": 0.04, "Tc": 0.52, "P": 0.0}, "threshold_shift_V": 1.041, "largest_force_left_eV_per_angstrom": 0.119, "dopants": {"P": {"effective_coordination_number": 3.85, "oxygen_bond_angstrom": 1.537, "share_of_its_oxygens_on_Si": 0.0, "share_of_its_oxygens_on_Hf": 0.53}, "Tc": {"effective_coordination_number": 3.85, "oxygen_bond_angstrom": 1.734, "share_of_its_oxygens_on_Si": 0.0, "share_of_its_oxygens_on_Hf": 0.5}}, "Si_O_Si_bridges": 48, "oxygens_on_one_Si": 0, "O_O_bonds": 0}, "structure_from_the_learned_potentials": {"cell_angstrom": [10.5, 10.5, 32.0], "elements": "O Si O O Si Si O O O O O Si O Si O Si O O Si O O O O Si Si O Si O Si O Si O O O Si Si O O Si O O O Si O Si O Si Si Si O O O Si Si O O O Si O O O O O O O Si O O O O O O O O O Hf Hf O O O O O O O O Hf O O O O O O O Hf O O O O O O Hf Hf O O O O Hf O Hf Hf O O O Hf Hf O O O O Hf O O O Hf O Hf O O O Hf Hf Hf O Hf O Hf O Hf Hf Hf Hf O O Hf O O O O O O Tc Tc O O O Tc O P O O O O O O P O P O O O Tc P O O O O", "tags": "10000011001001100010110110111100101010111001000100110000111000100000101021221112222212211222121221111221111112211112122111212222222222111122111111111111111111111111111111111111", "positions_angstrom": [[8.419, 9.438, 9.889], [5.124, 1.172, 6.495], [5.323, 3.706, 8.833], [8.865, 1.651, 6.198], [7.66, 2.62, 6.717], [10.136, 1.412, 7.168], [7.76, 1.332, 12.626], [3.737, 0.428, 10.65], [8.237, 4.099, 6.464], [4.528, 6.225, 8.839], [0.339, 8.45, 12.521], [8.641, 9.618, 8.325], [7.549, 8.554, 5.473], [3.538, 0.927, 12.187], [3.079, 2.476, 12.182], [0.167, 6.698, 8.859], [8.772, 8.165, 7.623], [3.753, 8.69, 9.3], [2.838, 9.989, 9.692], [9.89, 0.076, 8.046], [9.907, 4.272, 10.419], [5.035, 0.969, 12.831], [0.75, 8.021, 8.063], [9.814, 7.36, 11.864], [1.008, 9.888, 12.113], [2.434, 0.303, 8.359], [7.329, 8.682, 10.83], [8.253, 7.838, 11.85], [2.319, 3.473, 11.171], [3.3, 4.314, 10.213], [5.025, 7.752, 8.884], [9.002, 6.321, 5.654], [6.192, 1.784, 10.555], [10.246, 2.674, 8.197], [9.284, 1.661, 12.172], [6.013, 2.256, 9.03], [10.368, 0.491, 12.455], [3.163, 4.462, 7.436], [10.295, 2.815, 9.799], [1.426, 4.477, 12.072], [6.476, 9.797, 11.587], [3.552, 1.296, 6.115], [1.809, 5.321, 7.133], [2.398, 10.435, 12.855], [9.44, 5.14, 6.683], [1.423, 5.681, 8.686], [2.34, 0.419, 6.749], [10.3, 4.464, 12.016], [8.935, 7.883, 6.014], [7.305, 10.165, 7.6], [1.481, 9.688, 10.549], [9.717, 3.131, 12.755], [4.047, 4.688, 8.828], [1.264, 8.144, 6.514], [5.156, 1.198, 8.133], [0.493, 4.634, 6.413], [6.263, 7.835, 9.944], [6.381, 0.874, 11.907], [9.305, 1.766, 10.529], [9.471, 5.82, 8.16], [0.996, 1.225, 6.343], [10.416, 8.448, 5.61], [9.774, 5.887, 12.54], [2.024, 6.709, 6.267], [6.22, 2.295, 6.005], [6.49, 9.203, 6.552], [7.465, 2.416, 8.321], [5.609, 8.139, 7.408], [10.305, 7.152, 10.33], [2.268, 9.375, 6.226], [1.34, 2.545, 10.249], [5.518, 10.246, 5.818], [4.382, 4.974, 26.477], [5.488, 5.019, 22.831], [6.866, 10.223, 24.709], [8.341, 3.223, 26.096], [9.835, 6.796, 22.304], [5.691, 8.266, 22.788], [0.022, 6.27, 20.425], [1.616, 3.22, 24.71], [4.384, 8.472, 26.473], [6.863, 3.224, 24.714], [9.589, 3.232, 24.509], [4.384, 1.473, 26.474], [5.385, 1.693, 22.85], [5.751, 4.974, 25.004], [4.342, 10.225, 24.516], [2.66, 5.366, 19.334], [2.891, 1.285, 17.544], [1.616, 6.72, 24.712], [1.942, 1.468, 26.524], [9.636, 1.475, 26.462], [1.84, 0.048, 21.88], [0.503, 4.97, 24.995], [9.875, 10.326, 20.346], [7.196, 8.474, 26.525], [1.941, 4.968, 26.525], [0.251, 1.501, 22.944], [4.332, 0.181, 20.709], [2.422, 2.783, 21.666], [2.5, 9.746, 17.293], [0.506, 8.469, 24.993], [4.338, 6.725, 24.518], [2.125, 9.656, 19.286], [10.162, 3.368, 20.647], [8.353, 1.147, 22.325], [8.365, 10.358, 19.118], [7.785, 4.834, 19.262], [6.987, 8.196, 21.258], [0.506, 1.469, 24.992], [7.197, 1.472, 26.524], [8.565, 8.622, 22.328], [0.469, 8.41, 22.835], [9.933, 10.208, 22.323], [4.111, 3.335, 22.404], [1.942, 8.471, 26.524], [3.162, 8.183, 21.447], [6.865, 6.723, 24.714], [1.619, 10.22, 24.707], [6.592, 4.905, 20.924], [3.052, 3.796, 17.185], [5.521, 6.667, 20.719], [9.635, 4.975, 26.47], [9.481, 2.983, 22.429], [9.636, 8.471, 26.465], [8.342, 6.721, 26.097], [4.336, 3.228, 24.519], [9.589, 6.724, 24.508], [7.194, 4.973, 26.527], [3.087, 3.219, 26.103], [8.342, 10.221, 26.094], [5.754, 1.472, 25.002], [9.592, 10.224, 24.508], [3.089, 10.219, 26.1], [0.106, 6.632, 15.054], [6.679, 1.632, 21.365], [7.604, 3.483, 21.906], [4.314, 6.689, 22.395], [3.088, 6.719, 26.103], [5.754, 8.473, 25.002], [9.291, 6.483, 18.823], [4.887, 5.562, 17.563], [0.125, 4.909, 22.788], [1.449, 4.224, 20.744], [7.58, 3.314, 16.988], [6.892, 10.335, 17.597], [6.936, 10.17, 20.536], [9.863, 4.324, 18.073], [3.23, 7.592, 17.981], [8.758, 8.34, 15.259], [7.442, 7.467, 15.79], [2.908, 9.792, 20.842], [2.121, 5.971, 16.337], [0.926, 2.523, 16.72], [8.147, 6.384, 16.995], [3.27, 5.865, 17.793], [5.318, 3.288, 20.742], [10.382, 1.311, 16.606], [0.627, 0.028, 17.01], [1.735, 2.928, 19.1], [6.22, 7.944, 17.328], [7.977, 6.32, 21.558], [4.492, 9.811, 16.958], [6.37, 9.197, 15.361], [5.953, 9.408, 16.826], [0.254, 7.138, 17.587], [2.213, 2.652, 17.691], [7.703, 1.996, 19.512], [1.744, 8.393, 16.009], [9.653, 1.343, 15.347], [8.497, 3.274, 18.351], [0.938, 7.075, 16.164], [9.427, 1.52, 17.893], [8.337, 8.197, 19.337], [2.999, 5.224, 21.995], [6.82, 6.527, 14.565]]}, "structure_after_r2SCAN": {"cell_angstrom": [10.5, 10.5, 32.0], "elements": "O Si O O Si Si O O O O O Si O Si O Si O O Si O O O O Si Si O Si O Si O Si O O O Si Si O O Si O O O Si O Si O Si Si Si O O O Si Si O O O Si O O O O O O O Si O O O O O O O O O Hf Hf O O O O O O O O Hf O O O O O O O Hf O O O O O O Hf Hf O O O O Hf O Hf Hf O O O Hf Hf O O O O Hf O O O Hf O Hf O O O Hf Hf Hf O Hf O Hf O Hf Hf Hf Hf O O Hf O O O O O O Tc Tc O O O Tc O P O O O O O O P O P O O O Tc P O O O O", "tags": "10000011001001100010110110111100101010111001000100110000111000100000101021221112222212211222121221111221111112211112122111212222222222111122111111111111111111111111111111111111", "positions_angstrom": [[8.421, 9.445, 9.894], [5.124, 1.172, 6.495], [5.323, 3.706, 8.833], [8.865, 1.651, 6.198], [7.66, 2.62, 6.717], [10.136, 1.412, 7.168], [7.763, 1.338, 12.626], [3.736, 0.43, 10.646], [8.237, 4.099, 6.464], [4.528, 6.225, 8.839], [0.328, 8.461, 12.521], [8.641, 9.618, 8.325], [7.549, 8.554, 5.473], [3.539, 0.927, 12.176], [3.078, 2.474, 12.184], [0.167, 6.698, 8.859], [8.772, 8.165, 7.623], [3.753, 8.69, 9.3], [2.841, 9.986, 9.682], [9.89, 0.076, 8.046], [9.913, 4.277, 10.422], [5.035, 0.96, 12.831], [0.75, 8.021, 8.063], [9.811, 7.362, 11.856], [1.005, 9.895, 12.098], [2.434, 0.303, 8.359], [7.328, 8.683, 10.82], [8.243, 7.818, 11.837], [2.323, 3.475, 11.168], [3.302, 4.317, 10.217], [5.025, 7.752, 8.884], [9.002, 6.321, 5.654], [6.187, 1.78, 10.559], [10.246, 2.674, 8.197], [9.284, 1.671, 12.154], [6.013, 2.256, 9.03], [10.371, 0.503, 12.452], [3.163, 4.462, 7.436], [10.298, 2.82, 9.793], [1.43, 4.477, 12.074], [6.49, 9.794, 11.606], [3.552, 1.296, 6.115], [1.809, 5.321, 7.133], [2.398, 10.434, 12.85], [9.44, 5.14, 6.683], [1.423, 5.681, 8.686], [2.34, 0.419, 6.749], [10.306, 4.471, 12.012], [8.935, 7.883, 6.014], [7.305, 10.165, 7.6], [1.483, 9.692, 10.545], [9.714, 3.138, 12.751], [4.047, 4.688, 8.828], [1.264, 8.144, 6.514], [5.156, 1.198, 8.133], [0.493, 4.634, 6.413], [6.255, 7.842, 9.95], [6.383, 0.872, 11.901], [9.303, 1.775, 10.523], [9.471, 5.82, 8.16], [0.996, 1.225, 6.343], [10.416, 8.448, 5.61], [9.788, 5.894, 12.555], [2.024, 6.709, 6.267], [6.22, 2.295, 6.005], [6.49, 9.203, 6.552], [7.465, 2.416, 8.321], [5.609, 8.139, 7.408], [10.309, 7.149, 10.333], [2.268, 9.375, 6.226], [1.337, 2.545, 10.259], [5.518, 10.246, 5.818], [4.586, 4.858, 26.391], [5.724, 4.91, 22.723], [7.07, 10.106, 24.623], [8.545, 3.107, 26.01], [10.016, 6.689, 22.234], [5.882, 8.169, 22.692], [0.224, 6.175, 20.365], [1.82, 3.104, 24.624], [4.588, 8.356, 26.388], [7.068, 3.108, 24.628], [9.793, 3.115, 24.423], [4.588, 1.357, 26.388], [5.613, 1.568, 22.744], [5.956, 4.858, 24.918], [4.546, 10.109, 24.431], [2.885, 5.318, 19.349], [3.295, 1.181, 17.643], [1.821, 6.604, 24.627], [2.146, 1.352, 26.438], [9.84, 1.359, 26.376], [2.0, -0.108, 21.728], [0.707, 4.854, 24.91], [10.119, 10.178, 20.266], [7.4, 8.358, 26.439], [2.145, 4.851, 26.44], [0.462, 1.387, 22.846], [4.495, -0.021, 20.606], [2.618, 2.68, 21.66], [2.9, 9.681, 17.168], [0.71, 8.353, 24.907], [4.542, 6.609, 24.432], [2.328, 9.468, 19.119], [10.363, 3.248, 20.528], [8.564, 1.044, 22.224], [8.635, 10.271, 19.038], [8.16, 4.69, 19.228], [7.176, 8.11, 21.172], [0.711, 1.353, 24.906], [7.401, 1.356, 26.438], [8.759, 8.514, 22.234], [0.665, 8.29, 22.743], [10.144, 10.095, 22.251], [4.334, 3.216, 22.331], [2.146, 8.355, 26.438], [3.308, 8.011, 21.338], [7.07, 6.606, 24.628], [1.823, 10.104, 24.621], [6.8, 4.807, 20.836], [3.531, 3.693, 17.277], [5.723, 6.568, 20.632], [9.839, 4.859, 26.384], [9.692, 2.868, 22.347], [9.841, 8.355, 26.379], [8.546, 6.605, 26.011], [4.541, 3.112, 24.433], [9.793, 6.608, 24.422], [7.399, 4.856, 26.441], [3.291, 3.103, 26.017], [8.547, 10.105, 26.008], [5.958, 1.356, 24.916], [9.796, 10.107, 24.422], [3.293, 10.103, 26.014], [0.532, 6.422, 15.072], [6.896, 1.532, 21.265], [7.825, 3.384, 21.797], [4.53, 6.579, 22.321], [3.292, 6.603, 26.017], [5.959, 8.357, 24.916], [9.558, 6.46, 18.736], [5.303, 5.393, 17.848], [0.338, 4.778, 22.681], [1.672, 4.128, 20.724], [8.083, 3.178, 16.992], [7.267, 10.186, 17.426], [7.149, 10.08, 20.405], [10.335, 4.146, 18.008], [3.689, 7.507, 17.99], [8.915, 7.68, 14.723], [7.634, 7.136, 15.636], [3.062, 9.608, 20.706], [2.54, 5.842, 16.414], [1.4, 2.475, 16.705], [8.48, 6.234, 16.923], [3.676, 5.771, 17.88], [5.542, 3.175, 20.644], [10.805, 1.314, 16.557], [1.074, -0.004, 16.75], [2.076, 2.844, 19.107], [6.492, 7.805, 17.22], [8.162, 6.231, 21.466], [4.876, 9.717, 16.701], [6.827, 8.974, 15.225], [6.33, 9.252, 16.664], [0.608, 7.024, 17.578], [2.642, 2.568, 17.732], [8.058, 1.884, 19.429], [2.128, 8.234, 16.012], [9.979, 1.491, 15.372], [8.962, 3.19, 18.392], [1.336, 6.911, 16.18], [9.92, 1.422, 17.908], [8.589, 8.11, 19.234], [3.22, 5.108, 21.955], [6.756, 6.059, 14.729]]}, "run_times": ["melt and quench of 2 cells with the learned potential PET-MAD, 64 runs (176 atoms): 3,109 to 8,227 s each on 4 vCPUs (AMD EPYC, Intel Xeon).", "r²SCAN relaxation, 126 runs (176 atoms): 161 to 2,006 s each on 16 vCPUs (AMD EPYC, Intel Xeon).", "HSE06 single point, 3 runs (176 atoms): 823 to 1,023 s each on 16 vCPUs (AMD EPYC)."]}